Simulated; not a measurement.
{"formula": "Li2Ni3F8", "space_group": "C2/m", "property": "magnetic ordering temperature, exchange couplings and magnons", "method": {"name": "r²SCAN+U (U = 2.4 eV on Ni) fit to collinear orders' energies, with a classical Monte Carlo", "program": "The DFT code and UppASD 6.0.2", "known_error": "On oxides and fluorides with a U it was mostly too low, and came within a quarter of the measured ordering temperature for 7 of 9 in our first test but only 1 of 11 in a second, where it gave 0.1 to 2 times the measured one, and it was far too high for a ferromagnetic iodide."}, "notes": ["These values belong to the calculated collinear order, which may well not be the real one, and another order would have others.", "The couplings are from the energies of collinear orders, with the relaxed crystal held. 26 runs were made, in cells of up to 26 atoms. The k-meshes have 32 to 64 points.", "The model leaves out anisotropy, which can hold a collinear order against a small gain.", "The Curie–Weiss temperature is much rougher than an ordering temperature, and can have the wrong sign where couplings compete.", "A coupling's neighbours are the number of such pairs that an atom of its first site has, on average.", "With the same couplings, quantum spins S would have mean-field and Curie–Weiss temperatures (S + 1)/S times as large as these classical ones.", "With a U the couplings and magnons may still be too strong. Classical spins order too low, which can hide that in the temperature.", "An element's sites are numbered as they come in the structure.", "The remaining notes are on the crystal's structure and ground state.", "In our tests on five chlorides and bromides, the gap in r²SCAN with a U was up to 1.5 eV too narrow. We have tested no fluoride, whose gap may be several eV too narrow.", "r²SCAN+U can choose the wrong magnetic order, or give one to a crystal that really has none."], "caution": "Some of these results are doubtful; see the notes after them.", "values": {"curie_temperature_K": null, "mean_field_temperature_K": null, "curie_weiss_temperature_K": 14, "model_keeps_the_order": false, "magnon_bandwidth_meV": null, "mean_spins_with_what_they_induce_μB": {"Ni1": 2.0, "Ni2": 2.0}, "chief_couplings": [{"pair": "Ni2–Ni2", "distance_Å": 2.89, "neighbours": 1, "J_meV": 2.11}, {"pair": "Ni2–Ni2", "distance_Å": 3.13, "neighbours": 1, "J_meV": 0.16}, {"pair": "Ni2–Ni2", "distance_Å": 5.02, "neighbours": 2, "J_meV": 0.01}, {"pair": "Ni2–Ni2", "distance_Å": 5.16, "neighbours": 2, "J_meV": 0.01}, {"pair": "Ni2–Ni2", "distance_Å": 5.71, "neighbours": 2, "J_meV": -0.05}, {"pair": "Ni2–Ni2", "distance_Å": 5.85, "neighbours": 4, "J_meV": -0.04}, {"pair": "Ni2–Ni2", "distance_Å": 5.91, "neighbours": 2, "J_meV": -0.07}, {"pair": "Ni2–Ni2", "distance_Å": 6.02, "neighbours": 2, "J_meV": -0.09}, {"pair": "Ni2–Ni2", "distance_Å": 6.03, "neighbours": 2, "J_meV": -0.1}, {"pair": "Ni1–Ni2", "distance_Å": 3.02, "neighbours": 4, "J_meV": 1.0}, {"pair": "Ni1–Ni2", "distance_Å": 4.93, "neighbours": 4, "J_meV": 0.01}, {"pair": "Ni1–Ni2", "distance_Å": 5.15, "neighbours": 4, "J_meV": 0.01}, {"pair": "Ni1–Ni1", "distance_Å": 5.16, "neighbours": 2, "J_meV": 0.02}, {"pair": "Ni1–Ni1", "distance_Å": 5.85, "neighbours": 4, "J_meV": -0.02}, {"pair": "Ni1–Ni1", "distance_Å": 6.02, "neighbours": 2, "J_meV": -0.06}]}, "structure": {"cell": {"a": 10.038, "b": 6.016, "c": 5.16, "beta": 111.76}, "sites": [["Li", "4i", 0.3215, 0, 0.8619], ["Ni", "2a", 0, 0, 0], ["Ni", "4h", 0, 0.26, 0.5], ["F", "4i", 0.1154, 0, 0.744], ["F", "4i", 0.3833, 0, 0.2567], ["F", "8j", 0.1108, 0.2415, 0.252]], "relaxed_in": "r²SCAN+U (U = 2.4 eV on Ni)", "starting_structure": "a calculated one from the Alexandria database"}, "ground_state": {"method": "r²SCAN+U", "program": "dft", "energy_above_hull_meV_per_atom": 41, "magnetic_order": "ferromagnetic", "kind_of_order_is_decided_in_this_method": false}, "notes_on_the_results": {"notes": ["They are fitted to E = −Σ J e·e over pairs of unit vectors, so a positive J favours parallel spins. There are 16 couplings, out to 6.5 Å, which take in those of longer bonds. Of the couplings, 1 is too small to tell from none, and taken as none. The fit has no separate term for one bond within that reach, at 6.45 Å, so its coupling is either missing or taken in by others. The fit misses the energies by 0.00 meV per spin, where those energies span 3.9 meV per spin. One of the orders lies 0.16 meV per spin below the calculated order.", "All of one atom's couplings add up to: Ni1 +3.89, Ni2 +3.56 meV.", "Cooled in UppASD, the model ends in another collinear order, 0.16 meV per spin below this order. That gain is 7.9% of the cooled state's energy. In that state the Ni2–Ni2 pairs at 5.71 Å that are parallel in this order have a mean cosine of −1.00, and the Ni2–Ni2 pairs at 5.85 Å that are parallel in this order have a mean cosine of −1.00.", "In a classical Monte Carlo (UppASD) the cooled state orders at 7.4 K, against 15 K in mean field. Since that state isn't the collinear order that was calculated, neither of its temperatures is given as a value.", "The remaining notes are on the crystal's structure and ground state.", "The magnetic order is undecided, since the lowest states are too close to rank with confidence."]}, "run_times": {"this_property": ["r²SCAN+U single point, 9 runs (spin-polarised): from 25 s (13 atoms, 64 k-points) to 53 s (26 atoms, 32 k-points) on 4 vCPUs (Intel Xeon), summing to 5.4 min.", "r²SCAN+U single point, 17 runs (26 atoms, spin-polarised): from 9 s (36 k-points) to 21 s (40 k-points) on 16 vCPUs (Intel Xeon), summing to 4.0 min.", "UppASD, classical Heisenberg Monte Carlo temperature scan with the model's ground state (3 spins and 34 couplings per cell, supercells of some thousands of spins): 33 s on 16 vCPUs (AMD EPYC).", "Together these used 95 vCPU-minutes."]}}